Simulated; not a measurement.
{"material": "amorphous SiO₂/largely crystalline HfO₂ with an oxide layer of 75% Sn and 25% Na", "family": "dipole layers between amorphous silica and largely crystalline hafnia", "design": {"dopant": "Na", "codopant": "Sn", "share": 75}, "added_cations_1e14_per_cm2": {"Na": 1.81, "Sn": 5.44}, "method": "Learned potentials made this structure. NEP89 quenched the two films, and PET-MAD relaxed them, and then, with every mass set to 25 u, melted the middle of the stack at 5000 K, held it at 3200 K for 4.5 ps, cooled it to 1400 K in 9 ps and then to 100 K, and relaxed it. r²SCAN at 500 eV (PAW, Γ point, dipole correction) then relaxed it for up to 12 steps, towards 0.12 eV/Å. Atoms tagged 0 stayed where the potentials put them, and those tagged 2 moved as one body. The undoped stacks' and crystalline oxides' values were calculated beforehand in the DFT code, with the same PAW files. A threshold shift is the vacuum step of a blank, which is the same stack with a layer of HfO₂, less this stack's.", "check_against_measurements": "This method missed its check: for six elements, differences between mean shifts were 0.32 V off, where 0.25 was allowed and predicting no change gives 0.44. That supports a large change's direction, and not its size. The other quantities are unchecked. No measured shift was compared for Na. No measured shift was compared for Sn.", "limits": "There is no silicon channel, gate metal or fixed charge, and the layer was put at the interface by hand. The potentials have no explicit long-range electrostatics. PET-MAD's energies favour large dipoles more than r²SCAN's do, so it probably exaggerates differences between layers. The slab's free faces can set its gap. The melt's height is fixed by an assumed volume for each oxide, which the added thickness mostly repeats.", "note": "This is one small glass. Its step scatters from glass to glass by 0.6 to 1.2 V, depending on the layer, so only the mean of many is a prediction. A state's shares are as the DFT code divides it among the atoms, and another division would give other shares.", "zero_of_the_shifts": "The blank only adds HfO₂ to HfO₂, which should shift nothing, yet its vacuum step lies 0.26 ± 0.05 V from that of the stack with no layer, for an unknown cause. So the zero of these shifts is unsure by about that much, and those from the blank were mostly more negative than the measured ones.", "threshold_shift_of_all_cells_V": {"mean": -0.454, "standard_error": 0.077, "cells": 123, "mean_from_the_stack_with_no_layer": -0.196}, "left_out_of_the_mean_because": "the gap was under 0.2 eV", "r2SCAN": {"vacuum_step_hafnia_less_silica_eV": -2.573, "slab_gap_eV": 0.04, "highest_filled_state_shares": {"O": 0.94, "Si": 0.05, "Hf": 0.0, "Sn": 0.0, "Na": 0.01}, "lowest_empty_state_shares": {"O": 0.52, "Si": 0.0, "Hf": 0.06, "Sn": 0.42, "Na": 0.0}, "threshold_shift_V": 0.743, "largest_force_left_eV_per_angstrom": 0.108, "dopants": {"Na": {"effective_coordination_number": 4.17, "oxygen_bond_angstrom": 2.411, "share_of_its_oxygens_on_Si": 0.7, "share_of_its_oxygens_on_Hf": 0.3}, "Sn": {"effective_coordination_number": 4.67, "oxygen_bond_angstrom": 2.018, "share_of_its_oxygens_on_Si": 0.33, "share_of_its_oxygens_on_Hf": 0.67}}, "Si_O_Si_bridges": 39, "oxygens_on_one_Si": 18, "O_O_bonds": 0}, "structure_from_the_learned_potentials": {"cell_angstrom": [10.5, 10.5, 29.0], "elements": "O O Si O O Si O O O O Si Si O Si O O Si Si Si O Si O O O Si Si O O O O Si Si O O O O Si O O O O O Si O Si Si O Si O O O O Si O O O O O O O O Si O Si Si Si O O Si O O O O O Hf O O O O O O Hf Hf Hf Hf O Hf Hf O O O O O O O Hf O Hf O O O O O O Hf O Hf Hf O O Hf O Hf O O O O O Hf Hf Hf O O Hf O O O Hf O O O Hf Hf O O Hf O O O O Hf Hf O O O Sn O Sn Na O O O Sn O Na O O O O Sn O Sn Sn O O", "tags": "100111001101111001110010100101000110100000010100001100010110011111110101211221212111122111112222212112211222112221221111111122221112212212112222111111111111111111111", "positions_angstrom": [[2.745, 1.245, 15.352], [4.109, 6.675, 7.373], [1.584, 4.051, 7.896], [8.918, 8.454, 12.248], [8.556, 5.624, 11.503], [2.457, 4.351, 10.934], [2.352, 7.379, 5.62], [8.678, 5.124, 7.513], [3.738, 1.776, 10.198], [8.744, 3.624, 9.622], [1.629, 8.667, 6.34], [8.116, 4.151, 11.04], [3.61, 6.743, 12.712], [2.124, 8.626, 9.522], [4.574, 9.006, 11.955], [1.655, 8.47, 7.966], [7.398, 9.168, 8.429], [1.44, 6.957, 18.269], [8.17, 9.704, 11.483], [0.12, 2.423, 14.103], [3.836, 0.393, 6.198], [2.869, 3.189, 7.428], [5.572, 6.718, 11.015], [0.127, 3.354, 7.732], [4.227, 7.537, 11.435], [7.943, 5.652, 6.149], [7.91, 9.407, 5.329], [3.008, 9.932, 9.686], [6.96, 10.434, 7.509], [3.146, 7.501, 10.197], [5.672, 6.67, 7.793], [6.789, 10.482, 5.888], [5.194, 10.15, 5.648], [5.684, 0.089, 9.782], [3.953, 4.784, 10.501], [5.534, 3.272, 6.554], [2.025, 6.508, 12.927], [0.074, 8.82, 5.852], [6.182, 8.06, 8.488], [6.534, 6.389, 6.461], [7.602, 4.289, 5.277], [2.514, 9.981, 5.946], [3.943, 3.288, 6.199], [1.96, 0.612, 11.961], [9.007, 8.393, 6.055], [5.312, 10.14, 12.826], [3.984, 0.674, 7.803], [2.973, 6.073, 6.367], [8.116, 2.613, 7.18], [3.692, 1.853, 5.444], [1.743, 6.065, 14.461], [1.675, 4.158, 9.531], [9.042, 3.619, 8.028], [3.614, 4.779, 5.544], [7.008, 1.477, 5.244], [1.59, 5.451, 11.777], [8.846, 6.849, 5.502], [9.352, 0.298, 11.598], [8.302, 2.929, 12.08], [8.65, 8.45, 7.653], [5.913, 5.393, 8.761], [4.223, 0.435, 9.363], [0.802, 8.766, 10.394], [7.589, 0.744, 16.317], [3.186, 1.606, 11.721], [5.461, 5.258, 10.311], [1.26, 7.956, 12.942], [6.468, 4.138, 10.885], [7.038, 2.917, 6.014], [7.953, 9.376, 9.924], [1.665, 5.462, 7.118], [9.708, 7.279, 14.833], [0.413, 6.0, 23.75], [7.016, 3.908, 14.64], [3.074, 4.286, 19.518], [8.053, 7.741, 21.741], [5.333, 0.746, 21.936], [0.331, 9.746, 16.499], [8.098, 2.489, 23.696], [5.976, 8.236, 19.51], [0.408, 2.5, 23.755], [0.785, 1.15, 15.419], [7.802, 7.498, 19.618], [6.783, 8.165, 15.835], [1.077, 8.374, 15.063], [0.406, 9.503, 23.756], [6.805, 4.24, 23.323], [4.952, 7.028, 18.401], [6.073, 0.416, 19.132], [0.435, 8.018, 18.991], [8.554, 1.816, 15.587], [8.426, 0.497, 17.763], [8.053, 4.238, 21.738], [8.098, 9.486, 23.701], [5.332, 4.246, 21.933], [1.555, 7.751, 23.327], [0.083, 0.748, 21.939], [5.202, 2.131, 18.488], [2.803, 7.757, 21.74], [4.054, 2.561, 20.126], [2.84, 8.961, 15.559], [8.053, 0.738, 21.743], [5.332, 7.749, 21.935], [9.216, 2.763, 19.601], [0.505, 9.803, 12.068], [0.081, 7.75, 21.94], [4.217, 2.496, 22.222], [6.804, 7.741, 23.326], [4.525, 1.079, 12.569], [6.011, 1.138, 16.523], [1.553, 0.75, 23.33], [8.102, 5.985, 23.696], [9.468, 2.495, 22.224], [5.311, 9.814, 14.407], [5.656, 2.494, 23.75], [2.849, 9.502, 23.7], [4.078, 3.859, 17.872], [8.885, 9.536, 19.924], [7.71, 4.227, 19.672], [4.136, 10.349, 16.046], [0.182, 3.491, 18.125], [7.803, 9.824, 15.596], [2.984, 7.399, 18.226], [7.78, 0.946, 19.677], [2.804, 4.249, 21.737], [2.854, 6.001, 23.691], [2.851, 2.504, 23.699], [9.47, 5.995, 22.224], [6.042, 6.277, 16.657], [6.96, 7.129, 14.165], [9.446, 4.937, 13.985], [9.466, 9.498, 22.227], [6.802, 0.741, 23.327], [6.655, 2.612, 20.178], [5.66, 5.994, 23.747], [4.221, 5.997, 22.218], [4.168, 5.895, 20.061], [0.082, 4.245, 21.939], [1.547, 2.877, 19.432], [9.018, 5.884, 20.133], [1.558, 4.248, 23.325], [4.216, 9.498, 22.226], [5.655, 9.494, 23.754], [2.804, 0.755, 21.744], [6.68, 5.852, 19.1], [8.605, 6.711, 13.19], [0.496, 10.082, 14.113], [9.704, 9.293, 17.996], [6.397, 1.789, 11.002], [5.19, 8.68, 16.907], [0.512, 1.666, 17.43], [9.095, 4.799, 17.028], [1.925, 0.819, 19.061], [1.336, 5.383, 18.81], [3.176, 3.581, 15.705], [6.86, 10.264, 12.293], [3.66, 0.862, 17.865], [2.666, 3.131, 12.006], [6.869, 3.38, 17.882], [0.064, 5.497, 15.563], [1.04, 3.983, 16.366], [7.147, 4.659, 16.417], [8.755, 3.024, 13.985], [0.862, 6.971, 16.73], [8.193, 7.988, 17.633]]}, "structure_after_r2SCAN": {"cell_angstrom": [10.5, 10.5, 29.0], "elements": "O O Si O O Si O O O O Si Si O Si O O Si Si Si O Si O O O Si Si O O O O Si Si O O O O Si O O O O O Si O Si Si O Si O O O O Si O O O O O O O O Si O Si Si Si O O Si O O O O O Hf O O O O O O Hf Hf Hf Hf O Hf Hf O O O O O O O Hf O Hf O O O O O O Hf O Hf Hf O O Hf O Hf O O O O O Hf Hf Hf O O Hf O O O Hf O O O Hf Hf O O Hf O O O O Hf Hf O O O Sn O Sn Na O O O Sn O Na O O O O Sn O Sn Sn O O", "tags": "100111001101111001110010100101000110100000010100001100010110011111110101211221212111122111112222212112211222112221221111111122221112212212112222111111111111111111111", "positions_angstrom": [[2.646, 1.137, 15.425], [4.109, 6.675, 7.373], [1.584, 4.051, 7.896], [8.824, 8.374, 12.253], [8.643, 5.515, 11.524], [2.449, 4.308, 10.925], [2.352, 7.379, 5.62], [8.678, 5.124, 7.513], [3.663, 1.74, 10.181], [8.738, 3.581, 9.619], [1.629, 8.667, 6.34], [8.115, 4.081, 11.023], [3.562, 6.701, 12.757], [2.115, 8.582, 9.517], [4.505, 8.956, 11.954], [1.655, 8.47, 7.966], [7.398, 9.168, 8.429], [1.313, 6.872, 18.216], [8.123, 9.665, 11.502], [0.083, 2.299, 14.079], [3.836, 0.393, 6.198], [2.869, 3.189, 7.428], [5.537, 6.684, 11.048], [0.127, 3.354, 7.732], [4.172, 7.476, 11.45], [7.943, 5.652, 6.149], [7.91, 9.407, 5.329], [3.035, 9.859, 9.694], [6.96, 10.434, 7.509], [3.094, 7.428, 10.219], [5.672, 6.67, 7.793], [6.789, 10.482, 5.888], [5.194, 10.15, 5.648], [5.648, 0.099, 9.819], [3.96, 4.725, 10.533], [5.534, 3.272, 6.554], [1.986, 6.413, 12.951], [0.074, 8.82, 5.852], [6.182, 8.06, 8.488], [6.534, 6.389, 6.461], [7.602, 4.289, 5.277], [2.514, 9.981, 5.946], [3.943, 3.288, 6.199], [1.933, 0.544, 11.959], [9.007, 8.393, 6.055], [5.243, 10.106, 12.792], [3.984, 0.674, 7.803], [2.973, 6.073, 6.367], [8.116, 2.613, 7.18], [3.692, 1.853, 5.444], [1.683, 5.842, 14.454], [1.674, 4.141, 9.532], [9.042, 3.619, 8.028], [3.614, 4.779, 5.544], [7.008, 1.477, 5.244], [1.568, 5.396, 11.776], [8.846, 6.849, 5.502], [9.32, 0.236, 11.686], [8.261, 2.822, 12.037], [8.65, 8.45, 7.653], [5.913, 5.393, 8.761], [4.19, 0.412, 9.351], [0.8, 8.74, 10.409], [7.53, 0.645, 16.289], [3.132, 1.564, 11.698], [5.455, 5.237, 10.303], [1.197, 7.855, 12.988], [6.475, 4.142, 10.905], [7.038, 2.917, 6.014], [7.933, 9.39, 9.936], [1.665, 5.462, 7.118], [9.666, 7.144, 14.771], [0.239, 5.933, 23.671], [6.886, 3.575, 14.596], [2.914, 4.312, 19.463], [7.879, 7.674, 21.662], [5.159, 0.679, 21.857], [0.189, 9.677, 16.491], [7.924, 2.422, 23.617], [5.827, 8.2, 19.438], [0.234, 2.433, 23.676], [0.687, 1.077, 15.479], [7.63, 7.449, 19.588], [6.717, 8.047, 15.799], [0.93, 8.306, 15.055], [0.232, 9.436, 23.677], [6.631, 4.174, 23.244], [4.863, 6.958, 18.31], [5.976, 0.364, 19.076], [0.426, 8.014, 18.956], [8.593, 1.687, 15.624], [8.352, 0.389, 17.74], [7.879, 4.171, 21.659], [7.923, 9.419, 23.623], [5.158, 4.179, 21.854], [1.381, 7.684, 23.248], [-0.091, 0.681, 21.86], [5.191, 2.084, 18.346], [2.629, 7.69, 21.661], [3.779, 2.366, 19.989], [2.732, 8.792, 15.572], [7.879, 0.67, 21.664], [5.158, 7.682, 21.856], [9.036, 2.669, 19.522], [0.485, 9.744, 12.069], [-0.094, 7.683, 21.861], [4.043, 2.429, 22.143], [6.63, 7.674, 23.247], [4.474, 1.049, 12.555], [5.961, 1.081, 16.527], [1.379, 0.684, 23.251], [7.928, 5.918, 23.617], [9.294, 2.428, 22.146], [5.186, 9.765, 14.382], [5.482, 2.427, 23.671], [2.675, 9.435, 23.622], [3.825, 3.688, 17.826], [8.778, 9.465, 19.889], [7.558, 4.207, 19.562], [4.002, 10.173, 15.99], [0.019, 3.429, 18.172], [7.684, 9.737, 15.538], [2.874, 7.183, 18.13], [7.675, 0.883, 19.625], [2.63, 4.182, 21.658], [2.68, 5.934, 23.612], [2.677, 2.437, 23.62], [9.296, 5.928, 22.145], [5.988, 6.162, 16.628], [6.931, 6.893, 14.208], [9.221, 4.78, 14.12], [9.292, 9.43, 22.149], [6.628, 0.674, 23.248], [6.446, 2.587, 20.018], [5.486, 5.927, 23.668], [4.047, 5.93, 22.14], [4.032, 5.823, 20.003], [-0.092, 4.178, 21.86], [1.297, 2.936, 19.678], [8.878, 5.817, 20.036], [1.384, 4.181, 23.246], [4.042, 9.431, 22.147], [5.481, 9.427, 23.675], [2.629, 0.688, 21.665], [6.492, 5.815, 19.118], [8.555, 6.618, 13.15], [0.484, 10.045, 14.14], [9.59, 9.181, 17.984], [6.308, 1.815, 10.996], [5.112, 8.558, 16.857], [0.676, 1.484, 17.742], [8.993, 4.709, 17.074], [2.186, 1.212, 19.189], [1.157, 5.28, 18.752], [3.0, 3.549, 15.478], [6.808, 10.219, 12.325], [3.576, 0.597, 17.951], [2.622, 3.084, 12.013], [6.71, 3.413, 17.755], [-0.004, 5.34, 15.534], [0.836, 3.706, 16.364], [7.115, 4.589, 16.221], [8.699, 2.832, 13.93], [0.691, 6.848, 16.709], [8.091, 7.894, 17.591]]}, "run_times": ["melt and quench of 2 cells with the learned potential PET-MAD, 64 runs (165 atoms): 2,116 to 9,102 s each on 4 vCPUs (AMD EPYC, Intel Xeon).", "r²SCAN relaxation, 128 runs (165 atoms): 138 to 1,027 s each on 16 vCPUs (AMD EPYC, Intel Xeon).", "HSE06 single point, 4 runs (165 atoms): 750 to 912 s each on 16 vCPUs (Intel Xeon)."]}